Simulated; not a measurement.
{"formula": "URuAl", "space_group": "P-62m", "property": "electric field gradients and quadrupole couplings", "method": {"name": "r²SCAN", "program": "dft", "known_error": "In our tests on 74 crystals, none a known magnet or with a U, 83 quadrupole couplings lay typically 10% from the measured ones, but small ones can be far off, and in four salts with nearly degenerate d orbitals Fe's Mössbauer splittings were mostly 1.6 to 3 times too large."}, "notes": ["The gradients are for atoms at rest. Vzz is the tensor's principal value of largest size. A coupling is the size of eQVzz/h, for the isotope's tabulated quadrupole moment Q (Stone, IAEA, INDC(NDS)-0833, 2021). A site's number counts its element's sites in the structure's order.", "Spin–orbit coupling is left out, which can move the gradients at and beside U. In our tests it moved some heavy elements' by next to nothing, and Bi's in Bi₂Se₃ by over half.", "The gradients are those of the magnetic state, whose order, uneven filling of the orbitals or slight distortion can give a site a gradient or an asymmetry that the structure's symmetry forbids. Where it makes a site's atoms differ, the largest is given. An NQR line leaves out the hyperfine field of that order, which would split it.", "The remaining notes are on the crystal's structure and ground state.", "A partly filled 5f shell has several states in r²SCAN, and a calculation can end in one that is up to 0.1 eV per atom above the lowest, with another gap and another ranking of the magnetic orders. In our tests, r²SCAN's volumes for metals with moments on uranium ran from 4% too small to 7% too large.", "DFT can miss strong correlation in the 5f bands of uranium, so the real states at the Fermi level may be quite different.", "r²SCAN can give a metal moments that are too large, or that the real one lacks, and can choose the wrong order."], "caution": "Some of these results are doubtful; see the notes after them.", "structure": {"cell": {"a": 6.782, "c": 4.157}, "sites": [["U", "3f", 0.4269, 0, 0], ["Ru", "1a", 0, 0, 0], ["Ru", "2d", "1/3", "2/3", 0.5], ["Al", "3g", 0.7687, 0, 0.5]], "relaxed_in": "r²SCAN", "starting_structure": "a calculated one from the Materials Project"}, "values": {"sites": {"U": {"Vzz_1e21_V_per_m2": null}, "Ru1": {"Vzz_1e21_V_per_m2": -8.69, "asymmetry": 0.0, "isotope": "101Ru", "quadrupole_coupling_size_MHz": 96.7, "highest_NQR_line_MHz": 29.0}, "Ru2": {"Vzz_1e21_V_per_m2": 8.86, "asymmetry": 0.0, "isotope": "101Ru", "quadrupole_coupling_size_MHz": 98.6, "highest_NQR_line_MHz": 29.6}, "Al": {"Vzz_1e21_V_per_m2": 1.38, "asymmetry": 0.79, "Vzz_axis": "at right angles to c", "isotope": "27Al", "quadrupole_coupling_size_MHz": 4.88, "highest_NQR_line_MHz": 1.34}}}, "ground_state": {"method": "r²SCAN", "program": "dft", "energy_above_hull_meV_per_atom": 47, "magnetic_order": "ferromagnetic"}, "notes_on_the_results": {"notes": ["In 10²¹ V/m², Vzz comes out as +31.1 (asymmetry 0.76) at U. That isn't given as a value, since the f shell may be partly filled, and this calculation can't be relied on for which of its orbitals are filled.", "By Löwdin's projections, Al's p orbital along the axis of Vzz holds 0.66 electrons, and the two across it 0.71 each on average. These counts move charge from anions to cations, so they compare only between sites with like neighbours, and to about 0.03 electron. In our tests an imbalance of under 0.2 electron followed the gradient poorly.", "At Ru1 and Ru2, a coarser mesh of k-points may change the gradient by up to a quarter, or by 0.04 × 10²¹ V/m² where it is small.", "The remaining notes are on the crystal's structure and ground state.", "The ground state's moments on uranium are the spins alone, without the orbital moments that spin–orbit coupling brings. The real moments on uranium, and their order, may be quite different, and in many such metals they vanish."]}, "run_times": {"this_property": ["r²SCAN single point with electric field gradients, 2 runs (9 atoms, spin-polarised): 74 s (1,500 k-points) and 2.2 min (2,880 k-points) on 16 vCPUs (AMD EPYC).", "r²SCAN single point (9 atoms, 768 k-points, spin-polarised): 3.2 min on 4 vCPUs (AMD EPYC).", "Together these used 67 vCPU-minutes."]}}